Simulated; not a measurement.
{"formula": "Cu2MnTi3S8", "space_group": "R-3m", "property": "magnetic moments under pressure", "method": {"name": "r²SCAN, from cells of slightly less and more volume with the shape and atoms relaxed, at 0 K", "program": "dft", "known_error": "In our tests of r²SCAN on three strongly magnetic metals, the net moment's fall with pressure was within 12% of the measured one in two of them, but three times too small in YFe₂, and in 29 crystals whose d ln m/d ln V was 1 or more, another meta-GGA found no magnetic order in half, and typically differed by a factor of two in the rest."}, "notes": ["The remaining notes are on the crystal's structure and ground state.", "Without a U, r²SCAN can turn an insulating sulfide or selenide with moments into a metal, as r²SCAN did GaV₄S₈ in our tests, though most such metals had no gap in HSE06 either.", "r²SCAN can give a metal moments that are too large, or that the real one lacks, and can choose the wrong order."], "values": {"log_moment_slope_with_log_volume": 0.2, "hydrostatic_bulk_modulus_GPa": 89.5}, "structure": {"cell": {"a": 7.029, "c": 17.559}, "sites": [["Cu", "6c", 0, 0, 0.3758], ["Mn", "3a", 0, 0, 0], ["Ti", "9d", 0.5, 0, 0.5], ["S", "6c", 0, 0, 0.2462], ["S", "18h", 0.1599, 0.8401, 0.087]], "relaxed_in": "r²SCAN", "starting_structure": "a calculated one from the Materials Project"}, "ground_state": {"method": "r²SCAN", "program": "dft", "energy_above_hull_meV_per_atom": 0, "magnetic_order": "ferromagnetic"}, "notes_on_the_results": {"notes": ["With 2% less and more volume (steps of 0.02 in ln V), and the shape and atoms relaxed, in the same magnetic order, the pressure changes by +1.87 and −1.71 GPa, which is a bulk modulus of 89.5 GPa. Each 1% of volume changes a by 0.34% and c by 0.32%.", "The integral of the spin density's size, which is 0.40 μB per atom, changes by −0.62% when squeezed and by +0.20% when stretched, so d ln m/d ln V is 0.20. The net moment changes by −0.031 and +0.017 μB per formula unit."]}, "run_times": {"this_property": ["r²SCAN relaxation in a fixed cell, 5 runs (14 atoms, 7×7×7 k-mesh, spin-polarised): from 19 s (2 steps) to 33 s (4 steps) on 16 vCPUs (AMD EPYC), summing to 2.3 min."]}}